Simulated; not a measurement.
{"formula": "C22H26F6N6O8PtS2", "space_group": "P-1", "property": "relaxed structure and formation energy", "method": {"name": "r²SCAN+rVV10", "program": "dft", "known_error": "On molecular and organic crystals with hydrogen in our tests, none with a Hubbard U, it put 14 formation energies 0.1 eV per atom below their measured enthalpies, and made volumes 5% too small, on average. Its competing phases and elements may have used any of our builds. Put on one zero, their energies agreed within 0.13 meV per atom in nine of ten, but about one magnetic run in fifty ended in another state."}, "notes": ["The values with spin–orbit coupling rest on a further run, with no atom moved. All the others leave it out.", "The hull is built from a list of measured and predicted phases of these elements, in the same method. Most of those were relaxed by a learned potential and then loosely by DFT, which in a few left the potential's cell as it was.", "In our tests the cohesive energies of 22 transition metals missed by 0.4 eV per atom on average, and a compound carries its elements' errors in proportion.", "The formation energy leaves out zero-point energy, which matters with so much hydrogen, and in our tests those of compounds rich in N–H bonds lay 0.06 to 0.19 eV per atom below their measured enthalpies.", "The cohesive energy is relative to free atoms, and not to free molecules.", "An organic compound can lie far above the hull and still keep, since its bonds change only over high barriers.", "The groups are judged by their atoms' distances, and leave out bonds to metals.", "A label such as N1 counts that element's sites, in the structure's order.", "Our list of phases has no other structure of this formula, so none was compared.", "In a crystal of molecules, the gap in r²SCAN+rVV10 was typically 35 to 45% narrower than by G₀W₀ in our tests.", "With spin–orbit coupling a gap in r²SCAN+rVV10 is usually too narrow, so it needn't be nearer the real one than the gap without."], "caution": "Some of these results are doubtful; see the notes after them.", "values": {"formation_energy_eV_per_atom": -0.451, "energy_above_hull_meV_per_atom": 309, "cohesive_energy_eV_per_atom": 4.67, "band_gap_eV": 3.26, "gap_is_direct": true, "least_direct_gap_eV": 3.26, "density_g_per_cm3": 2.07, "volume_Å3_per_atom": 9.89, "magnetic_order": "none", "formation_energy_with_spin_orbit_eV_per_atom": -0.45, "band_gap_with_spin_orbit_eV": 3.16, "least_direct_gap_with_spin_orbit_eV": 3.16, "covalent_groups_of_non_metals_per_formula_unit": {"C10H13N3O": 2, "CF3O3S": 2}, "dimensions_of_bonding": 0, "is_polar": false, "nearest_neighbours_Å": {"N–H": 1.01, "H–C": 1.08, "N–C": 1.28, "C–O": 1.32, "C–F": 1.34, "C–C": 1.39, "O–S": 1.45, "N–Pt": 1.99}, "neighbours": {"N1": "1 C at 1.31 Å, 1 O at 1.44 Å (C–N–O 108°) and 1 Pt at 2.00 Å", "N2": "1 H at 1.01 Å, 1 C at 1.28 Å and 1 Pt at 1.99 Å (C–N–Pt 117°)", "N3": "2 H at 1.02 Å (120° apart) and 1 C at 1.33 Å", "H1, H2, H3, H6, H7, H8, H9, H11, H12 and H13": "1 C at 1.08 to 1.10 Å", "H4": "1 N at 1.01 Å", "H5 and H10": "1 N at 1.02 Å, facing 1 O at 1.83 to 1.89 Å (N–H···O 167 to 168°)", "Pt": "4 N (2 at 1.99 and 2 at 2.00 Å) [PtN₄ square, angles 78 to 102°]", "C1": "3 C (1 at 1.39, 1 at 1.40 and 1 at 1.47 Å)", "C2, C4, C6, C7 and C8": "1 H at 1.08 to 1.09 Å and 2 C at 1.39 to 1.40 Å (C–C–C 119 to 120°)", "C3": "3 F at 1.34 Å and 1 S at 1.85 Å", "C5": "2 N at 1.31 and 1.33 Å (124° apart) and 1 C at 1.47 Å", "C9": "1 N at 1.28 Å, 1 O at 1.32 Å (N–C–O 119°) and 1 C at 1.48 Å", "C10": "3 H at 1.09 Å and 1 C at 1.52 Å", "C11": "2 H at 1.10 Å (104° apart) and 2 C at 1.48 and 1.52 Å (C–C–C 114°)", "O1, O2 and O4": "1 S at 1.45 to 1.46 Å", "O3": "1 C at 1.32 Å and 1 N at 1.44 Å (C–O–N 112°)", "S": "3 O (2 at 1.45 and 1 at 1.46 Å) and 1 C at 1.85 Å", "F1, F2 and F3": "1 C at 1.34 Å"}, "lowest_mixture_of_other_formulas": [{"formula": "NH4HF2", "space_group": "Pmna", "share_of_atoms": 0.338, "formation_energy_eV_per_atom": -1.183, "structure_is_from": "the Materials Project"}, {"formula": "NH4HCO3", "space_group": "Pccn", "share_of_atoms": 0.282, "formation_energy_eV_per_atom": -0.965, "structure_is_from": "the Materials Project"}, {"formula": "C", "share_of_atoms": 0.261}, {"formula": "C3H3O3N3", "space_group": "C2/c", "share_of_atoms": 0.056, "formation_energy_eV_per_atom": -0.711, "structure_is_from": "the Materials Project"}, {"formula": "PtS2", "space_group": "P-3m1", "share_of_atoms": 0.042, "formation_energy_eV_per_atom": -0.444, "structure_is_from": "the Materials Project"}, {"formula": "CO2", "space_group": "Pa-3", "share_of_atoms": 0.021, "formation_energy_eV_per_atom": -1.384, "structure_is_from": "the Materials Project"}], "energy_above_that_mixture_meV_per_atom": 309}, "structure": {"cell": {"a": 7.681, "b": 9.507, "c": 10.12, "alpha": 96.37, "beta": 103.27, "gamma": 98.98}, "sites": [["N", "2i", 0.1757, 0.867, 0.9926], ["N", "2i", 0.2117, 0.0934, 0.1557], ["N", "2i", 0.3305, 0.6897, 0.9277], ["H", "2i", 0.0931, 0.678, 0.6466], ["H", "2i", 0.1104, 0.3758, -0.0023], ["H", "2i", 0.1955, 0.4663, 0.5032], ["H", "2i", 0.2173, 0.1809, 0.2245], ["H", "2i", 0.3158, 0.5888, 0.8753], ["H", "2i", 0.3396, 0.7634, 0.5405], ["H", "2i", 0.3938, 0.5294, 0.1465], ["H", "2i", 0.3608, 0.9184, 0.7657], ["H", "2i", 0.4375, 0.5743, 0.3965], ["H", "2i", 0.4519, 0.7366, 0.9948], ["H", "2i", 0.4234, 0.214, 0.4238], ["H", "2i", 0.4655, 0.0122, 0.6594], ["H", "2i", 0.4574, 0.6895, 0.6793], ["Pt", "1a", 0, 0, 0], ["C", "2i", 0.0075, 0.6598, 0.8324], ["C", "2i", 0.015, 0.3665, 0.3093], ["C", "2i", 0.03, 0.172, 0.6738], ["C", "2i", 0.1287, 0.3981, 0.1078], ["C", "2i", 0.1803, 0.7437, 0.9217], ["C", "2i", 0.1761, 0.4493, 0.3926], ["C", "2i", 0.2874, 0.4832, 0.1916], ["C", "2i", 0.3117, 0.5083, 0.3334], ["C", "2i", 0.3543, 0.0358, 0.1726], ["C", "2i", 0.4625, 0.7817, 0.624], ["C", "2i", 0.4744, 0.9214, 0.7168], ["O", "2i", 0.2504, 0.4187, 0.7572], ["O", "2i", 0.3148, 0.2187, 0.8816], ["O", "2i", 0.3528, 0.9204, 0.0857], ["O", "2i", 0.3617, 0.2199, 0.6494], ["S", "2i", 0.2667, 0.2674, 0.749], ["F", "2i", 0.0303, 0.7964, 0.4524], ["F", "2i", 0.0195, 0.0293, 0.6631], ["F", "2i", 0.0824, 0.79, 0.2508]], "relaxed_in": "r²SCAN+rVV10", "before_relaxation": {"source": "a measured one from the Crystallography Open Database", "space_group": "P-1", "cell": {"a": 7.802, "b": 9.731, "c": 10.246, "alpha": 97.93, "beta": 103.77, "gamma": 97.7}, "sites": [["N", "2i", 0.1728, 0.8678, 0.988], ["N", "2i", 0.2107, 0.0908, 0.1545], ["N", "2i", 0.3207, 0.6861, 0.9286], ["H", "2i", 0.0658, 0.6775, 0.6493], ["H", "2i", 0.1072, 0.3782, 0.0143], ["H", "2i", 0.2016, 0.4596, 0.4902], ["H", "2i", 0.2138, 0.1635, 0.2154], ["H", "2i", 0.3058, 0.6055, 0.8898], ["H", "2i", 0.3464, 0.7696, 0.5589], ["H", "2i", 0.371, 0.5207, 0.1547], ["H", "2i", 0.377, 0.9106, 0.7716], ["H", "2i", 0.4168, 0.5622, 0.3917], ["H", "2i", 0.4171, 0.724, 0.9833], ["H", "2i", 0.441, 0.2002, 0.4185], ["H", "2i", 0.4562, 0.0004, 0.6733], ["H", "2i", 0.4734, 0.7104, 0.6774], ["Pt", "1a", 0, 0, 0], ["C", "2i", 0.003, 0.6622, 0.8299], ["C", "2i", 0.0236, 0.362, 0.3112], ["C", "2i", 0.0433, 0.1789, 0.6804], ["C", "2i", 0.1258, 0.3958, 0.1106], ["C", "2i", 0.1747, 0.7437, 0.9198], ["C", "2i", 0.1814, 0.4443, 0.3938], ["C", "2i", 0.2824, 0.4798, 0.1941], ["C", "2i", 0.3099, 0.5043, 0.3352], ["C", "2i", 0.3513, 0.0344, 0.1679], ["C", "2i", 0.4623, 0.7889, 0.6272], ["C", "2i", 0.475, 0.9232, 0.7258], ["O", "2i", 0.2527, 0.4193, 0.7579], ["O", "2i", 0.324, 0.2308, 0.8836], ["O", "2i", 0.349, 0.9198, 0.0789], ["O", "2i", 0.3652, 0.2234, 0.6542], ["S", "2i", 0.273, 0.2731, 0.7522], ["F", "2i", 0.0221, 0.795, 0.4445], ["F", "2i", 0.0373, 0.0399, 0.6704], ["F", "2i", 0.0645, 0.7832, 0.2433]]}}, "measured": ["Measured at 100 K: a = 7.802 Å, b = 9.731 Å, c = 10.246 Å, α = 97.93°, β = 103.77° and γ = 97.70° (Inorganic Chemistry, 2012; COD 4329299). The relaxed volume is 4.7% smaller. In the measured cell, the relaxed fractional coordinates put every atom but H within 0.16 Å of its measured place, and every H within 0.28 Å. A measured place of H is often rough, above all where it was found with X-rays, which hardly see H and put it too near the atom that it is bonded to."], "notes_on_the_results": {"notes": ["DFT reaches this structure both by itself and after a learned potential has taken the relaxation's first steps. No distortion of lower symmetry was looked for, except any that an order of spins or orbitals brings, so the crystal may be unstable against one.", "The strongest bonds, judged by their lengths, form separate PtC₂₀O₂N₆H₂₆ and CF₃SO₃ groups, and the shortest contact between those is H–O at 1.83 Å. Between atoms other than H it is N–O at 2.83 Å.", "The formation energy is relative to N₂ molecules, H₂ molecules, fcc Pt, graphite, O₂ molecules, orthorhombic S₈ and F₂ molecules.", "No moments survive from a start with parallel spins.", "The band gap is direct, at the zone-boundary point k = (0, 0.5, 0). The valence bands are as high at the zone-boundary point k = (0, 0.5, −0.5), to within 0.01 eV. The conduction bands are as low at the zone-boundary point k = (0, 0, 0.5), to within 0.01 eV. Here k is in the reciprocal axes of the conventional cell.", "Its band edges weren't searched for again with spin–orbit coupling, so its gap with that may be too wide."]}, "run_times": {"relaxation_and_ground_state": ["The learned potential PET-MAD, first guess at the structure, which DFT may not use (71 atoms): 35 s on 4 vCPUs (Intel Xeon).", "r²SCAN+rVV10 single point, 3 runs (71 atoms): from 10 s (12 k-points) to 44 s (18 k-points, spin-polarised) on 16 vCPUs (Intel Xeon), summing to 94 s.", "r²SCAN+rVV10 relaxation, 4 runs (71 atoms): from 17 s (18 k-points, 2 steps) to 2.1 min (12 k-points, 16 steps) on 16 vCPUs (Intel Xeon), summing to 4.5 min.", "r²SCAN+rVV10 single point with band energies, 2 runs (71 atoms, 18 k-points): 37 s (bands at 24 k-points) and 1.7 min (bands at 77 k-points) on 16 vCPUs (Intel Xeon).", "r²SCAN+rVV10+SOC single point with band energies (71 atoms, 12 k-points, bands at 13 k-points): 72 s on 16 vCPUs (Intel Xeon).", "Together these used 2.6 vCPU-hours."]}}